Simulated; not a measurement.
{"formula": "Pd12Cu6Al", "space_group": "R-3", "property": "orbital make-up of the electronic states", "method": {"name": "r²SCAN, with Löwdin's projections of the states", "program": "our DFT code", "known_error": "In our tests on 61 crystals, our DFT code and VASP agreed within 0.05 eV on a centre and 1 point on a share nine times in ten, but another choice of orbitals often changes a share by 10 to 60% of itself, and typically moves a centre by 0.1 eV, or by 0.3 for an early metal's d and 0.7 for a metal's p."}, "notes": ["Our DFT code projects the states on free atoms' orbitals, made orthogonal by Löwdin's method, and our own script averages over energy, so counts and shares are approximate.", "A shell's centre is the mean energy of the middle 80% of its filled states, over all its element's atoms, and its marks are the means around their 10% and 90% points. Its count includes its share of the bonds, so a formally empty shell has one too.", "Energies are from the Fermi level, and states are counted down to −12 eV, or −17 for Al 3p. A shell may have gaps between its marks, so its centre is a mean and needn't be a level. Weight in a distant band can pull a mark far out, and the centre too.", "Densities of states are of both spins, and are converged to about 5%, except beside narrow peaks and in dips. Those at the Fermi level are averaged over about 0.1 eV, so beside a steep edge they take in its tail.", "The rest of the states lies in shells that aren't named, such as most elements' outer s, or in no orbital, as between the atoms. Most metals' empty p shells aren't projected on, so their neighbours' counts and shares take in part of that weight."], "structure": {"cell": {"a": 11.736, "c": 6.618}, "sites": [["Pd", "18f", 0.0147, 0.1411, 0.6667], ["Pd", "18f", 0.0684, 0.5606, 0.6707], ["Cu", "18f", 0.0347, 0.2812, 0.3312], ["Al", "3a", 0, 0, 0]], "relaxed_in": "r²SCAN", "starting_structure": "a calculated one from the Alexandria database"}, "values": {"filled_shells": {"Pd 4d": {"electrons_per_atom": 9.4, "centre_eV": -2.68, "lower_mark_eV": -4.7, "upper_mark_eV": -0.6}, "Cu 3d": {"electrons_per_atom": 9.8, "centre_eV": -2.14, "lower_mark_eV": -3.8, "upper_mark_eV": -0.9}, "Al 3p": {"electrons_per_atom": 2.0, "centre_eV": -3.91, "lower_mark_eV": -5.7, "upper_mark_eV": -1.3}}, "states_at_the_fermi_level_per_eV_per_atom": 0.63, "mean_states_per_eV_per_atom_in_ranges_from_the_fermi_level": {"−1.5 to 0 eV": 1.71, "−0.3 to 0 eV": 0.9, "0 to 0.3 eV": 0.42, "0 to 1.5 eV": 0.31}, "shares_at_the_fermi_level_percent": {"Pd 4d": 79, "Cu 3d": 9, "Al 3p": 1, "the rest": 11}, "states_at_the_fermi_level_per_eV_per_atom_of_its_element": {"Pd 4d": 0.79, "Cu 3d": 0.18, "Al 3p": 0.17}}, "ground_state": {"method": "r²SCAN", "program": "our DFT code", "energy_above_hull_meV_per_atom": 33, "magnetic_order": "none"}, "notes_on_the_results": {"notes": ["Within 1.5 eV of the Fermi level the density of states, per eV and atom and averaged over about 0.1 eV, is highest (2.27) at the lower end of that range. Within 1.5 eV of the Fermi level it is lowest (0.20) at +1.15 eV."]}, "run_times": {"this_property": ["Our DFT code, r²SCAN single point with density of states (19 atoms, 7×7×7 k-mesh, 12×12×12 k-mesh for the density of states): 2.6 min on 16 vCPUs (Intel Xeon)."]}}